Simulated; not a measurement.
{"formula": "BN", "space_group": "P6_3/mmc", "property": "point defect", "of": {"defect": "interstitial Mg"}, "method": {"name": "HSE06 supercell at one k-point, with the atoms relaxed from where r²SCAN+rVV10 left them after a search in PBEsol, and corrected for its size", "program": "VASP 6.6.1, with our DFT code for the band gap and the permittivities, and pydefect 0.10.1 for the correction", "known_error": "This sort of defect wasn't checked systematically, but donors' levels deeper than 0.1 eV were 0.3 eV from measured ones on average, and anion vacancies' 0.5 eV; those tests had no relaxation in the hybrid. This method failed a later check on impurities of many sorts, though it would have passed without the cases in Ge. It missed 11 of 52 measured levels, and we allowed at most a fifth. With each missed one put at a band edge, it was off by 17% of the gap on average, and a guess of mid-gap by 24%. That leaves out 54 more, which it hadn't settled or hadn't been run for. Of the 33 in hosts other than Ge it missed 2, and was off by 9%, against that guess's 24%."}, "notes": ["Charges from +2 to 0 were calculated, in a supercell of 96 atoms whose images lie 9.9 Å apart. There, at one mean-value k-point, away from Γ, VASP relaxed four defect structures with PBEsol, and then, with r²SCAN+rVV10, the best at each charge that the defect held. A relaxation stops, often at its first step in the second functional, once it is predicted to gain under 4 meV more in the first or 8 meV in the second, and that gain is counted. One that runs out of steps may have up to 50 meV left. The size correction (after Kumagai and Oba) uses a static permittivity of 3.2 to 6.3 by axis.", "VASP then relaxed the perfect cell and four of the defect's structures in HSE06, on the same lattice but without dispersion forces. The perfect cell's atoms hardly moved. The valence-band top is the perfect cell's highest level, moved by r²SCAN's step from its k-point to the true top, and the gap of 5.5 eV is HSE06's by our DFT code.", "Only its likeliest places were calculated, so a lower one may have been missed. Only the nearest neighbours are listed, so longer bonds may be left out.", "The remaining notes are on the crystal's structure and ground state.", "The gap in r²SCAN+rVV10 is typically 20 to 30% too narrow, by our tests."], "caution": "Some of these results are doubtful; see the notes after them.", "values": {"stable_charges": null, "transition_levels": null}, "structure": {"cell": {"a": 2.501, "c": 6.526}, "sites": [["B", "2c", "1/3", "2/3", 0.25], ["N", "2d", "1/3", "2/3", 0.75]], "relaxed_in": "r²SCAN+rVV10", "starting_structure": "a measured one from the Crystallography Open Database"}, "ground_state": {"method": "r²SCAN+rVV10", "program": "our DFT code", "energy_above_hull_meV_per_atom": 0, "magnetic_order": "none"}, "notes_on_the_results": {"notes": ["The defect's levels aren't settled, since at a charge of 0 the whole cell rearranged. Started from the same rearrangement, the perfect supercell gains nothing that matters in PBEsol, so the rearrangement is the defect's own, and reaches too far for this cell. The study goes on without counting those runs of the defect, so none of the numbers below is settled. That leaves no calculated state at a charge of 0, though one there may be stable. It may lie far lower, so any formation energy below may be far too high, and any charge beyond those that were calculated is a guess.", "As the Fermi level rises through the gap, the defect's charge goes from +2 to +1, then 0. (+2/+1) lies 3.87 eV above the valence-band top and 1.65 eV below the conduction-band bottom. (+1/0) isn't settled: at a charge of 0, a state that holds its electron may be missing. It isn't known whether the defect can turn negative.", "Counting from the valence-band top, the study from r²SCAN+rVV10's energies, in the same gap, has (+2/+1) at 3.38 eV; (+1/0) not settled. That study's energy at a charge of +1 isn't plain r²SCAN's, whose self-interaction tends to spread a carrier. The trapped electron's energy is taken from its orbital, as calculated in the same structure without that carrier.", "At a charge of +2, it has 6 N at 2.24 Å and 6 B at 2.38 Å. At a charge of +1, with one unpaired electron and 56% of the atoms' spin on one B and one Mg, it has 6 B at 2.21 to 2.44 Å and 6 N at 2.25 to 2.40 Å.", "The defect's own relaxation in HSE06 gained 0.01 eV at +2 and 0.01 eV at +1. With self-interaction taken out, the study in r²SCAN traps an electron 2.13 eV from the conduction-band bottom, at a charge of +1. Methods can differ by half an eV or more on such a carrier, even on one structure.", "At a charge of +1 the defect can capture a hole from the valence-band top, which frees 3.87 eV. Its luminescence isn't settled, since its levels aren't, so these numbers are only for information. The atoms then move, by 1.7 amu^½ Å in mass-weighted distance, and give 1.17 eV to phonons, so the emission peaks at 2.70 eV. Of that relaxation, 0.14 eV is the correction for the cell's size, mostly for the ions' polarisation beyond it. The motion and its forces are only those within the cell. By the forces that set off that motion, the phonons' mean energy is 105 meV, and so the Huang–Rhys factor is 11. That makes the band 0.83 eV wide at half its height in the cold, and 0.84 eV at 300 K. The two states' parabolas cross 1.6 eV up, which is the classical barrier to capture without light. Any error in HSE06's gap passes into these energies.", "At a charge of 0 at least one starting structure didn't settle, or rearranged the whole cell, and is left out.", "These further numbers aren't settled. A state at a charge of 0 isn't counted, since the whole cell rearranged before the hybrid's own relaxation. If it is counted, then by HSE06's own states, at +2, +1 and 0, (+1/0) lies 0.83 eV below the conduction-band bottom.", "No functional gave this defect settled charges or levels, so there are none to compare.", "Across a series of dopants between the atoms in this crystal, r²SCAN+rVV10, HSE06 and DD-RSH-CAM agree on the trend of the levels that all three give as values. Among 7 dopants, 41 pairs of those levels have the same charges and lie at least 5% of the gap apart in some functional, and all three put 41 of these pairs in the same order. That leaves out any level that one of them doesn't settle, on which they may agree less. On whether a dopant can turn positive, negative, both or neither anywhere in the gap, they agree for 7 of the 7 whose stable charges all three give."]}, "run_times": {"this_property": ["Our DFT code, r²SCAN single point, 2 runs (4 atoms): 3 s (324 k-points) and 7 s (1,350 k-points) on 4 vCPUs.", "Our DFT code, r²SCAN single point with band energies, 4 runs (4 atoms): from 2 s (720 k-points, bands at 4 k-points) to 4 s (324 k-points, bands at 140 k-points) on 4 vCPUs, summing to 12 s.", "Our DFT code, HSE06 single point with band energies (4 atoms, 192 k-points, bands at 6 k-points): 12 s on 16 vCPUs (AMD EPYC).", "Our DFT code, r²SCAN DFPT Γ-point phonons, permittivity and Born charges with their ground state (4 atoms, 324 k-points, further k-points of its own for the field's response): 8 s on 4 vCPUs (Intel Xeon 6975P-C).", "pydefect, finite-size charge corrections, 17 runs: 2 to 5 s each on 4 vCPUs, summing to 43 s.", "Its runs, timed or not, include those on the perfect crystal, and the semilocal search for the defect's structures."]}}